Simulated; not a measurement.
{"formula": "La2FeC", "space_group": "Immm", "property": "electric field gradients and quadrupole couplings", "method": {"name": "r²SCAN+rVV10", "program": "dft", "known_error": "In our tests on 74 crystals, none a known magnet or with a U, 83 quadrupole couplings lay typically 10% from the measured ones, but small ones can be far off, and in four salts with nearly degenerate d orbitals Fe's Mössbauer splittings were mostly 1.6 to 3 times too large."}, "notes": ["The gradients are for atoms at rest. Vzz is the tensor's principal value of largest size. A coupling is the size of eQVzz/h, for the isotope's tabulated quadrupole moment Q (Stone, IAEA, INDC(NDS)-0833, 2021).", "The gradients are those of the magnetic state, whose order, uneven filling of the orbitals or slight distortion can give a site a gradient or an asymmetry that the structure's symmetry forbids. Where it makes a site's atoms differ, the largest is given. An NQR line leaves out the hyperfine field of that order, which would split it.", "The remaining notes are on the crystal's structure and ground state.", "r²SCAN puts the magnetic metals Cr, Fe and Co too low in energy beside many of their compounds, so one that has been made can seem unstable, most of all where that element is among its competing phases.", "r²SCAN+rVV10 can give a metal moments that are too large, or that the real one lacks, and can choose the wrong order."], "caution": "Some of these results are doubtful; see the notes after them.", "values": {"sites": {"La": {"Vzz_1e21_V_per_m2": 13.2, "asymmetry": 1.0, "isotope": "139La", "quadrupole_coupling_size_MHz": 65.6, "highest_NQR_line_MHz": 12.6}, "Fe": {"Vzz_1e21_V_per_m2": -12.0, "asymmetry": 0.05}, "C": {"Vzz_1e21_V_per_m2": -1.68, "asymmetry": 0.14}}}, "structure": {"cell": {"a": 3.753, "b": 3.704, "c": 14.625}, "sites": [["La", "4i", 0, 0, 0.3771], ["Fe", "2a", 0, 0, 0], ["C", "2b", 0, 0.5, 0.5]], "relaxed_in": "r²SCAN+rVV10", "starting_structure": "a calculated one from the Alexandria database"}, "ground_state": {"method": "r²SCAN+rVV10", "program": "dft", "energy_above_hull_meV_per_atom": 24, "magnetic_order": "antiferromagnetic"}, "notes_on_the_results": {"notes": ["At Fe and C, a coarser mesh of k-points may change the gradient by up to a quarter, or by 0.04 × 10²¹ V/m² where it is small.", "Where the asymmetry is near 1, Vzz's sign and axis say little.", "The remaining notes are on the crystal's structure and ground state.", "In its magnetic order, a distortion strains the crystal by up to 0.5% and shifts atoms by up to 0.02 Å, which is averaged out in the structure that is given."]}, "run_times": {"this_property": ["r²SCAN+rVV10 single point with electric field gradients, 2 runs (8 atoms, spin-polarised): 65 s (972 k-points) and 1.8 min (2,304 k-points) on 16 vCPUs (AMD EPYC)."]}}